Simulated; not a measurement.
{"formula": "PtAs2", "space_group": "Pa-3", "property": "sound speeds, the Debye temperature, and rough estimates of the thermal conductivity", "method": {"name": "Christoffel's equation for sound, starting from the crystal as relaxed in RPBE", "program": "dft", "run_in": "RPBE", "by_quantity": ["Debye temperature, longitudinal speed of sound, transverse speed of sound: RPBE, from the elastic constants"], "in_general": "The elastic constants, from strained cells in the ground state's own method, give the speeds and the Debye temperature. Cahill's model gives the conductivity of a glass, and Slack's formula a rough one for the crystal, with no scattering calculated and the anharmonicity guessed from Poisson's ratio. In our test on 51 measured crystals, with r²SCAN's elastic constants, Slack's was typically off by a factor of 2.6, either way. The ground state's own program gives the stresses. Our own scripts fit the elastic constants to them, and apply the published formulas."}, "structure": {"cell": {"a": 6.095}, "sites": [["Pt", "4a", 0, 0, 0], ["As", "8c", 0.3835, 0.3835, 0.3835]], "relaxed_in": "RPBE", "starting_structure": "a measured one from the Crystallography Open Database"}, "values": {"longitudinal_sound_speed_of_a_polycrystal_in_km/s": 4.8, "shear_sound_speed_of_a_polycrystal_in_km/s": 2.81, "Debye_mean_of_the_sound_speeds_in_km/s": 3.09, "highest_sound_speed_in_any_direction_in_km/s": 5.21, "lowest_sound_speed_in_any_direction_in_km/s": 2.52, "acoustic_impedance_of_a_polycrystal_in_MRayl": 48.6, "Debye_temperature_from_the_elastic_constants_in_K": 346, "least_lattice_thermal_conductivity_at_300_K_by_Cahill's_model_in_W/(m_K)": 0.75, "lattice_thermal_conductivity_at_300_K_by_Slack's_formula_in_W/(m_K)": null}, "notes_on_the_results": {"notes": ["Sound, from the elastic constants by the DFT code's RPBE: in a polycrystal 4.80 km/s lengthwise and 2.81 in shear, from a bulk modulus of 127 GPa, a shear modulus of 79.9 GPa and a density of 10.12 g/cm³. Its acoustic impedance is 48.6 MRayl.", "The three waves' speeds in km/s are 5.21, 2.52 and 2.52 along a. Over all directions they range from 2.52 to 5.21.", "Debye temperature: 346 K, from a mean speed of 3.09 km/s, which is over the single crystal's directions and weights the slowest waves most.", "Cahill's model gives 0.75 W/(m K) at 300 K for the conductivity that its lattice would have as a glass, which is roughly the least that it could have.", "In RPBE it is a metal, whose electrons carry and scatter heat, so Slack's estimate is left out."]}, "run_times": {"this_calculation": ["RPBE relaxation in a fixed cell for the elastic constants, 2 runs (12 atoms, 11×11×11 k-mesh, 4 steps): 2.9 to 3.6 min each on 16 vCPUs (Intel Xeon)."]}}